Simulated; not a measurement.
{"formula": "C6H5NS4", "space_group": "P2_1/c", "property": "band gap", "method": {"name": "HSE06, without phonons or spin–orbit coupling, but for the values that name the coupling", "program": "dft", "known_error": ""}, "notes": ["HSE06's band edges were sought on its k-mesh, at points where the ground state's bands lie at or near their edges, and where its own levels pointed to a narrower gap. So a place that symmetry doesn't fix is usually taken from those bands, and is only rough.", "Coordinates of k are in the reciprocal axes of the conventional cell."], "structure": {"cell": {"a": 5.269, "b": 10.381, "c": 15.547, "beta": 94.53}, "sites": [["C", "4e", 0.0194, 0.0901, 0.2371], ["C", "4e", 0.054, 0.5804, 0.3481], ["C", "4e", 0.158, 0.6989, 0.5062], ["C", "4e", 0.2825, 0.6758, 0.9795], ["C", "4e", 0.3517, 0.0758, 0.7694], ["C", "4e", 0.4866, 0.1472, 0.4671], ["H", "4e", 0.0748, 0.7104, 0.5678], ["H", "4e", 0.1735, 0.1502, 0.2643], ["H", "4e", 0.1502, 0.5954, 0.9835], ["H", "4e", 0.2936, 0.6196, 0.513], ["H", "4e", 0.3339, 0.6806, 0.9125], ["N", "4e", 0.2983, 0.1266, 0.4261], ["S", "4e", 0.1048, 0.1526, 0.07], ["S", "4e", 0.1395, 0.4958, 0.1935], ["S", "4e", 0.3034, 0.027, 0.8732], ["S", "4e", 0.4253, 0.6813, 0.7509]], "relaxed_in": "r²SCAN+rVV10", "starting_structure": "a measured one from the Crystallography Open Database"}, "values": {"band_gap_eV": 2.97, "gap_type": "indirect", "valence_top_at": "Γ", "conduction_bottom_at": "zone-boundary point k = (0.5, 0.5, −0.5)", "least_direct_gap_eV": 3.01, "least_direct_gap_at": "near k = (0.45, 0, −0.43)", "band_gap_with_spin_orbit_eV": 2.97}, "ground_state": {"method": "r²SCAN+rVV10", "program": "dft", "energy_above_hull_meV_per_atom": 276, "band_gap_eV": 2.33, "magnetic_order": "none"}, "notes_on_the_results": {"notes": ["Spin–orbit coupling doesn't change the gap in r²SCAN on this structure, and so is taken not to change HSE06's.", "The remaining notes are on the crystal's structure and ground state.", "Its volume ends 8% smaller than in the measured structure from which it began. The calculation leaves out thermal and zero-point expansion."]}, "run_times": {"this_property": ["HSE06 single point with band energies (64 atoms, 8 k-points, bands at 5 k-points): 35 s on 32 vCPUs (Intel Xeon).", "r²SCAN single point, 2 runs (64 atoms): 23 s (16 k-points) and 39 s (48 k-points) on 16 vCPUs (Intel Xeon).", "r²SCAN single point with band energies, 3 runs (64 atoms, 16 k-points): from 13 s (bands at 15 k-points) to 30 s (bands at 63 k-points) on 16 vCPUs (AMD EPYC), summing to 71 s.", "r²SCAN+SOC single point with band energies (64 atoms, 16 k-points, with a search for the band edges over many further k-points): 45 s on 16 vCPUs (AMD EPYC).", "Together these used 66 vCPU-minutes.", "Of these, the runs added for a study of the band edges with spin–orbit coupling (methods run: r²SCAN, r²SCAN+SOC) used 47 vCPU-minutes.", "A calculation may also rest on runs that weren't added for it."]}}